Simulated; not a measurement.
{"formula": "W3MoFe8", "space_group": "P3m1", "property": "orbital make-up of the electronic states", "method": {"name": "r²SCAN, with Löwdin's projections of the states", "program": "our DFT code", "known_error": "In our tests on 61 crystals, our DFT code and VASP agreed within 0.05 eV on a centre and 1 point on a share nine times in ten, but another choice of orbitals often changes a share by 10 to 60% of itself, and typically moves a centre by 0.1 eV, or by 0.3 for an early metal's d and 0.7 for a metal's p."}, "notes": ["Our DFT code projects the states on free atoms' orbitals, made orthogonal by Löwdin's method, and our own script averages over energy, so counts and shares are approximate.", "A shell's centre is the mean energy of the middle 80% of its filled states, over all its element's atoms, and its marks are the means around their 10% and 90% points. Its count includes its share of the bonds, so a formally empty shell has one too.", "Energies are from the Fermi level, and states are counted down to −12 eV, or −17 for W 5d and Mo 4d. A shell may have gaps between its marks, so its centre is a mean and needn't be a level. Weight in a distant band can pull a mark far out, and the centre too.", "Densities of states are of both spins, and are converged to about 5%, except beside narrow peaks and in dips. Those at the Fermi level are averaged over about 0.1 eV, so beside a steep edge they take in its tail.", "The rest of the states lies in shells that aren't named, such as most elements' outer s, or in no orbital, as between the atoms. Most metals' empty p shells aren't projected on, so their neighbours' counts and shares take in part of that weight.", "These states are calculated without spin–orbit coupling, which would split W 5d.", "The remaining notes are on the crystal's structure and ground state.", "r²SCAN puts the magnetic metals Cr, Fe and Co too low in energy beside many of their compounds, so one that has been made can seem unstable, most of all where that element is among its competing phases.", "r²SCAN can give a metal moments that are too large, or that the real one lacks, and can choose the wrong order."], "values": {"filled_shells": {"W 5d": {"electrons_per_atom": 5.1, "centre_eV": -2.64, "lower_mark_eV": -5.1, "upper_mark_eV": -0.7}, "Mo 4d": {"electrons_per_atom": 5.4, "centre_eV": -2.48, "lower_mark_eV": -5.0, "upper_mark_eV": -0.6}, "Fe 3d": {"electrons_per_atom": 6.7, "centre_eV": -2.83, "lower_mark_eV": -4.9, "upper_mark_eV": -1.0}}, "states_at_the_fermi_level_per_eV_per_atom": 0.67, "mean_states_per_eV_per_atom_in_ranges_from_the_fermi_level": {"−1.5 to 0 eV": 1.03, "−0.3 to 0 eV": 0.59, "0 to 0.3 eV": 0.86, "0 to 1.5 eV": 0.77}, "shares_at_the_fermi_level_percent": {"Fe 3d": 55, "W 5d": 27, "Mo 4d": 9, "the rest": 9}, "states_at_the_fermi_level_per_eV_per_atom_of_its_element": {"W 5d": 0.71, "Mo 4d": 0.76, "Fe 3d": 0.56}}, "structure": {"cell": {"a": 4.789, "c": 7.811}, "sites": [["W", "1a", 0, 0, 0], ["W", "1a", 0, 0, 0.3791], ["W", "1b", "1/3", "2/3", 0.4989], ["Mo", "1b", "1/3", "2/3", 0.8789], ["Fe", "1c", "2/3", "1/3", 0.4392], ["Fe", "1c", "2/3", "1/3", 0.9392], ["Fe", "3d", 0.4969, 0.5031, 0.1894], ["Fe", "3d", 0.8365, 0.1635, 0.689]], "relaxed_in": "r²SCAN", "starting_structure": "a calculated one from the Alexandria database"}, "ground_state": {"method": "r²SCAN", "program": "our DFT code", "energy_above_hull_meV_per_atom": 136, "magnetic_order": "ferromagnetic"}, "notes_on_the_results": {"notes": ["Within 1.5 eV of the Fermi level the density of states, per eV and atom and averaged over about 0.1 eV, is highest (1.87) at the lower end of that range. Within 1.5 eV of the Fermi level it is lowest (0.39) at +1.25 eV."]}, "run_times": {"this_property": ["Our DFT code, r²SCAN single point with density of states (12 atoms, 405 k-points, 2,304-point k-mesh for the density of states, spin-polarised): 1.8 min on 16 vCPUs (AMD EPYC)."]}}